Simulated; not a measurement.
{"formula": "ZnIn2S4", "space_group": "R3m", "property": "infrared spectrum", "method": {"name": "r²SCAN+rVV10, from the harmonic vibrations at Γ and the Born charges, with the response to a field in r²SCAN", "program": "dft", "known_error": "In our tests of r²SCAN on 200 measured infrared and Raman lines of 41 crystals, half of the frequencies were within 1.6% and nine in ten within 7%, soft ones worst, but no intensity was compared with a measurement."}, "notes": ["By symmetry, the optical modes are 13A1 + 13E, seen in both Raman and infrared spectra.", "Only a few kinds of bond are examined in naming a mode's motion, so it may also stretch others.", "The lines are at their harmonic, transverse frequencies. Stability away from Γ wasn't calculated. Intensities are areas, averaged over directions and for a mole of the formula as it's written. A relative one has the largest as 100. Brackets give the direction of the field that is absorbed. Only the main shares of the kinetic energy are given.", "The remaining notes are on the crystal's structure and ground state.", "A real form can lie above another if it is made at high pressure or temperature. DFT can also misrank two forms, as r²SCAN puts rutile above anatase, and hcp Co above bcc."], "caution": "Some of these results are doubtful; see the notes after them.", "values": {"infrared_active_lines": 26, "strongest_line_cm-1": 238, "its_intensity_km_per_mol": 339, "total_intensity_km_per_mol": 2333, "highest_polar_longitudinal_frequency_cm-1": 385, "lines": [{"frequency_cm-1": 20, "symmetry": "E (⊥ c)", "relative_intensity": 0, "raman_active": true, "kinetic_energy": "In 56%, S 32%"}, {"frequency_cm-1": 24, "symmetry": "E (⊥ c)", "relative_intensity": 0, "raman_active": true, "kinetic_energy": "In 65%, S 23%"}, {"frequency_cm-1": 33, "symmetry": "E (⊥ c)", "relative_intensity": 0, "raman_active": true, "kinetic_energy": "In 76%, S 22%"}, {"frequency_cm-1": 42, "symmetry": "A1 (∥ c)", "relative_intensity": 0, "raman_active": true, "kinetic_energy": "In 66%, S 26%"}, {"frequency_cm-1": 44, "symmetry": "E (⊥ c)", "relative_intensity": 0, "raman_active": true, "kinetic_energy": "Zn 52%, S 30%, In 19%"}, {"frequency_cm-1": 46, "symmetry": "E (⊥ c)", "relative_intensity": 0, "raman_active": true, "kinetic_energy": "Zn 44%, In 29%, S 27%"}, {"frequency_cm-1": 79, "symmetry": "A1 (∥ c)", "relative_intensity": 0, "raman_active": true, "kinetic_energy": "Zn 55%, S 30%"}, {"frequency_cm-1": 96, "symmetry": "A1 (∥ c)", "relative_intensity": 0, "raman_active": true, "kinetic_energy": "Zn 58%, In 21%, S 21%"}, {"frequency_cm-1": 136, "symmetry": "A1 (∥ c)", "relative_intensity": 1, "raman_active": true, "kinetic_energy": "In 77%, S 20%"}, {"frequency_cm-1": 141, "symmetry": "A1 (∥ c)", "relative_intensity": 0, "raman_active": true, "kinetic_energy": "In 71%, S 16%"}, {"frequency_cm-1": 150, "symmetry": "E (⊥ c)", "relative_intensity": 34, "raman_active": true, "kinetic_energy": "S 89%", "motion": "stretches In–S"}, {"frequency_cm-1": 155, "symmetry": "E (⊥ c)", "relative_intensity": 38, "raman_active": true, "kinetic_energy": "S 91%", "motion": "stretches In–S"}, {"frequency_cm-1": 165, "symmetry": "A1 (∥ c)", "relative_intensity": 99, "raman_active": true, "kinetic_energy": "S 73%, Zn 23%"}, {"frequency_cm-1": 199, "symmetry": "A1 (∥ c)", "relative_intensity": 0, "raman_active": true, "kinetic_energy": "S 74%, Zn 23%"}, {"frequency_cm-1": 234, "symmetry": "E (⊥ c)", "relative_intensity": 93, "raman_active": true, "kinetic_energy": "S 78%, In 21%", "motion": "stretches In–S"}, {"frequency_cm-1": 238, "symmetry": "E (⊥ c)", "relative_intensity": 100, "raman_active": true, "kinetic_energy": "S 79%, In 20%", "motion": "stretches In–S"}, {"frequency_cm-1": 269, "symmetry": "A1 (∥ c)", "relative_intensity": 0, "raman_active": true, "kinetic_energy": "S 83%, In 17%"}, {"frequency_cm-1": 269, "symmetry": "A1 (∥ c)", "relative_intensity": 0, "raman_active": true, "kinetic_energy": "S 83%, In 17%"}, {"frequency_cm-1": 289, "symmetry": "E (⊥ c)", "relative_intensity": 63, "raman_active": true, "kinetic_energy": "S 80%, In 20%", "motion": "stretches In–S"}, {"frequency_cm-1": 290, "symmetry": "E (⊥ c)", "relative_intensity": 62, "raman_active": true, "kinetic_energy": "S 80%, In 20%", "motion": "stretches In–S"}, {"frequency_cm-1": 297, "symmetry": "A1 (∥ c)", "relative_intensity": 38, "raman_active": true, "kinetic_energy": "S 83%, In 17%", "motion": "stretches In–S and Zn–S"}, {"frequency_cm-1": 307, "symmetry": "A1 (∥ c)", "relative_intensity": 0, "raman_active": true, "kinetic_energy": "S 84%, In 16%", "motion": "stretches In–S and Zn–S"}, {"frequency_cm-1": 313, "symmetry": "E (⊥ c)", "relative_intensity": 52, "raman_active": true, "kinetic_energy": "S 70%, Zn 30%", "motion": "stretches Zn–S"}, {"frequency_cm-1": 314, "symmetry": "E (⊥ c)", "relative_intensity": 56, "raman_active": true, "kinetic_energy": "S 69%, Zn 31%", "motion": "stretches Zn–S"}, {"frequency_cm-1": 372, "symmetry": "A1 (∥ c)", "relative_intensity": 51, "raman_active": true, "kinetic_energy": "S 89%", "motion": "stretches In–S"}, {"frequency_cm-1": 384, "symmetry": "A1 (∥ c)", "relative_intensity": 0, "raman_active": true, "kinetic_energy": "S 87%", "motion": "stretches In–S"}]}, "structure": {"cell": {"a": 3.875, "c": 73.333}, "sites": [["Zn", "3a", 0, 0, 0], ["Zn", "3a", 0, 0, 0.1668], ["In", "3a", 0, 0, 0.2814], ["In", "3a", 0, 0, 0.448], ["In", "3a", 0, 0, 0.5606], ["In", "3a", 0, 0, 0.7272], ["S", "3a", 0, 0, 0.0461], ["S", "3a", 0, 0, 0.1317], ["S", "3a", 0, 0, 0.2129], ["S", "3a", 0, 0, 0.5071], ["S", "3a", 0, 0, 0.5939], ["S", "3a", 0, 0, 0.6737], ["S", "3a", 0, 0, 0.7605], ["S", "3a", 0, 0, 0.9652]], "relaxed_in": "r²SCAN+rVV10", "starting_structure": "a measured one from the Crystallography Open Database"}, "ground_state": {"method": "r²SCAN+rVV10", "program": "dft", "energy_above_hull_meV_per_atom": 78, "magnetic_order": "none"}, "notes_on_the_results": {"notes": ["The second strongest line, at 165 cm⁻¹, is 99% as strong as the strongest, so a small error could make them change places.", "The Born charges, as means over directions and each element's atoms, are 2.09 for Zn, 3.07 for In and −2.06 for S. A line's dipole needn't follow from the mean Born charges, since their principal values run from 2.16 to 3.90 for In and from −2.79 to −0.55 for S.", "The lowest vibration at Γ, at 20 cm⁻¹, is too near zero to tell whether the crystal would distort.", "The remaining notes are on the crystal's structure and ground state.", "The crystal's relaxation moved far from the starting structure.", "The crystal lies 78 meV per atom above another structure of this formula, one from the Materials Project in space group Fd-3m.", "At its size, the gap in r²SCAN+rVV10 is typically 20 to 40% too narrow, by our tests, and can be under half the real one."]}, "run_times": {"this_property": ["r²SCAN+rVV10 finite-difference Γ-point phonons with their ground state (14 atoms, 169 k-points): 5.3 min on 16 vCPUs (Intel Xeon).", "r²SCAN DFPT permittivity and Born charges with their ground state (14 atoms, 169 k-points, further k-points of its own for the field's response): 4.9 min on 4 vCPUs (Intel Xeon 6975P-C).", "Together these used 1.7 vCPU-hours."]}}